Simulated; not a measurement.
{"formula": "CuCrP2Se6", "space_group": "C2", "property": "surface energy and band edges", "of": {"face": "(0 0 1)", "termination": "3 Se, with P at 0.53 Å beneath it as cut"}, "method": {"name": "r²SCAN+rVV10 on a slab, with HSE06 for the band edges that are marked so", "program": "dft", "known_error": "Magnets with a gap are untested, and on ten faces of other crystals ionisation energies were on average 0.8 eV too low in r²SCAN and 0.4 eV off in HSE06, and up to 1.7 and 1.1 too low."}, "notes": ["The slab was started in the crystal's magnetic order, and no other was tried at the face.", "Layers, chains or molecules can stay where they began, with forces under the limit, so the outer atoms' moves are unsure.", "The moments are sizes, for each element's outermost atoms, however deep those lie. Each is within a sphere whose radius is about 0.4 of its atom's shortest bond, so a change in that bond at the face changes the value by that alone.", "The cut breaks no bond between nearest neighbours.", "The slab's atoms weren't shaken in DFT, so any distortion that orders the orbitals at the face may have been missed. In our tests with a U on six faces whose ions have a choice of orbitals, shaking lowered two surface energies, by 12 and 23%.", "The slab is bare and stoichiometric. A learned potential (PET-OMat) chose its cut, and r²SCAN+rVV10 relaxed it from the crystal's own positions, with its middle held. A reconstruction may have been missed.", "The remaining notes are on the crystal's structure and ground state.", "Without a U, the gap in r²SCAN+rVV10 of a compound with moments on an open d shell can be several times too narrow.", "r²SCAN+rVV10 can choose the wrong magnetic order, or give one to a crystal that really has none."], "caution": "The crystal's structure or ground state is in some doubt; see the notes after the results.", "structure": {"cell": {"a": 6.205, "b": 10.751, "c": 6.946, "beta": 106.89}, "sites": [["Cu", "2a", 0, 0, 0], ["Cr", "2a", 0, 0.6597, 0], ["P", "4c", 0.0536, 0.3269, 0.1654], ["Se", "4c", 0.2347, 0.8205, 0.2441], ["Se", "4c", 0.2422, 0.502, 0.246], ["Se", "4c", 0.2383, 0.658, 0.7549]], "relaxed_in": "r²SCAN+rVV10", "starting_structure": "a calculated one from the Materials Project", "slab": {"atoms": 30, "thickness_A": 19.9, "surface_cell": {"a": 6.21, "b": 6.21, "gamma": 120.0}}}, "values": {"surface_energy_J_per_m2": 0.15, "cleavage_energy_meV_per_A2": 18.8, "ionisation_energy_eV": 5.11, "electron_affinity_eV": 4.48, "ionisation_energy_hse06_eV": 5.61, "electron_affinity_hse06_eV": 4.24, "gap_at_face_eV": 0.63, "tensile_surface_stress_averaged_over_directions_N_per_m": 0.0, "outer_atoms_move_out_from_slab_middle_A": {"Se": 0.0}, "moment_within_spheres_of_topmost_atoms_μB": {"Cr": 2.92}, "their_moment_within_spheres_in_the_crystal_μB": {"Cr": 2.92}}, "ground_state": {"method": "r²SCAN+rVV10", "program": "dft", "energy_above_hull_meV_per_atom": 0, "magnetic_order": "ferromagnetic", "kind_of_order_is_decided_in_this_method": false}, "notes_on_the_results": {"notes": ["The remaining notes are on the crystal's structure and ground state.", "The magnetic order is undecided, since the lowest states are too close to rank with confidence.", "The gap depends on the order: in r²SCAN+rVV10 and on the same k-points, another state, with opposed spins and no net moment, has a gap that is 0.18 eV wider."]}, "run_times": {"this_property": ["The learned potential PET-OMat, first guess at the structure, which DFT may not use (10 atoms): 10 s on 4 vCPUs (AMD EPYC).", "The learned potential PET-OMat, screening and relaxations of candidate slabs (at most 96 atoms, 15 faces): 3.7 min on 16 vCPUs (Intel Xeon).", "r²SCAN+rVV10 relaxation in a fixed cell (20 atoms, 16 k-points, spin-polarised, cell with vacuum, 4 steps): 4 s on one H100 GPU.", "r²SCAN+rVV10 relaxation in a fixed cell (30 atoms, 16 k-points, spin-polarised, cell with vacuum, 2 steps): 44 s on 16 vCPUs (Intel Xeon).", "r²SCAN+rVV10 single point, 3 runs (spin-polarised): from 48 s (20 atoms, 25 k-points, cell with vacuum) to 76 s (20 atoms, 9 k-points, cell with vacuum) on 4 vCPUs (Intel Xeon), summing to 2.9 min.", "r²SCAN+rVV10 single point (30 atoms, 25 k-points, spin-polarised, cell with vacuum): 59 s on 16 vCPUs (Intel Xeon).", "r²SCAN+rVV10 single point with band energies, 2 runs (spin-polarised): 18 s (10 atoms, 100 k-points, bands at 1 k-point) and 2.1 min (30 atoms, 25 k-points, bands at 13 k-points, cell with vacuum) on 16 vCPUs (AMD EPYC).", "r²SCAN+rVV10 single point with band energies (10 atoms, 36 k-points, bands at 1 k-point, spin-polarised): 33 s on 4 vCPUs (Intel Xeon).", "HSE06 single point with band energies (10 atoms, 36 k-points, bands at 9 k-points, spin-polarised): 69 s on 16 vCPUs (AMD EPYC).", "HSE06 single point (20 atoms, 9 k-points, spin-polarised, cell with vacuum): 2.3 min on 16 vCPUs (Intel Xeon).", "Together these used 3.3 vCPU-hours and 4 s of an H100."]}}